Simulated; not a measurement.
{"formula": "LaFe2Ge2", "space_group": "I4/mmm", "property": "surface energy and work function", "of": {"face": "(1 0 1)", "termination": "Ge, with Fe at 0.49 Å beneath it as cut"}, "method": {"name": "r²SCAN on a slab", "program": "dft", "known_error": "In our r²SCAN tests on four faces of Fe and Ni, work functions were 0.25 to 1.0 eV too low, and Fe's mean surface energy matched measurement; other magnets' are untested."}, "notes": ["The slab was started in the crystal's magnetic order, and no other was tried at the face.", "The surface stress is rough: in our test on one face of a metal, it went from 0.8 to 1.9 N/m with the mesh and the thickness.", "The moments are sizes, for each element's outermost atoms, however deep those lie. Each is within a sphere whose radius is about 0.4 of its atom's shortest bond, so a change in that bond at the face changes the value by that alone.", "The slab is bare and stoichiometric. A learned potential (PET-OMat) chose its cut and starting positions, from which r²SCAN relaxed it. A reconstruction may have been missed, and no other thickness was tried.", "The remaining notes are on the crystal's structure and ground state.", "r²SCAN puts the magnetic metals Cr, Fe and Co too low in energy beside many of their compounds, so one that has been made can seem unstable, most of all where that element is among its competing phases.", "r²SCAN can give a metal moments that are too large, or that the real one lacks, and can choose the wrong order."], "structure": {"cell": {"a": 4.085, "c": 10.976}, "sites": [["La", "2a", 0, 0, 0], ["Fe", "4d", 0, 0.5, 0.25], ["Ge", "4e", 0, 0, 0.3787]], "relaxed_in": "r²SCAN", "starting_structure": "a calculated one from the Materials Project", "slab": {"atoms": 15, "thickness_A": 11.5, "surface_cell": {"a": 4.09, "b": 6.2, "gamma": 109.2}}}, "values": {"surface_energy_J_per_m2": 1.25, "work_function_eV": 4.34, "tensile_surface_stress_averaged_over_directions_N_per_m": 0.1, "outer_atoms_move_out_from_slab_middle_A": {"Ge": -0.12}, "moment_within_spheres_of_topmost_atoms_μB": {"Fe": 2.51}, "their_moment_within_spheres_in_the_crystal_μB": {"Fe": 2.86}}, "ground_state": {"method": "r²SCAN", "program": "dft", "energy_above_hull_meV_per_atom": 43, "magnetic_order": "ferromagnetic"}, "notes_on_the_results": {"notes": ["The cut breaks 16.7 La–Ge (3.18 Å), 8.4 Fe–Fe (2.89 Å), 8.4 Fe–Ge (2.48 Å), 8.4 La–Fe (3.42 Å) and 4.2 Ge–Ge (2.66 Å) bonds per nm², for the two new faces together.", "Another cut of this face gives 1.39 J/m²."]}, "run_times": {"this_property": ["The learned potential PET-OMat, first guess at the structure, which DFT may not use (5 atoms): 10 s on 4 vCPUs (AMD EPYC).", "The learned potential PET-OMat, screening and relaxations of candidate slabs, 3 runs (at most 96 atoms): from 25 s (1 face) to 1.8 min (13 faces) on 16 vCPUs (Intel Xeon), summing to 2.7 min.", "r²SCAN relaxation in a fixed cell, 5 runs (spin-polarised, cell with vacuum): from 23 s (15 atoms, 81 k-points, 5 steps) to 2.3 min (30 atoms, 30 k-points, 6 steps) on 16 vCPUs (AMD EPYC), summing to 6.8 min.", "r²SCAN single point, 10 runs (spin-polarised): from 23 s (5 atoms, 3,332 k-points) to 2.1 min (30 atoms, 100 k-points, cell with vacuum) on 16 vCPUs (AMD EPYC), summing to 11 min.", "Together these used 5.4 vCPU-hours.", "These runs were for 5 cuts of its faces together."]}}